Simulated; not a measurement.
{"formula": "ScMgInGa", "space_group": "Pmmm", "property": "electric field gradients and quadrupole couplings", "method": {"name": "r²SCAN", "program": "dft", "known_error": "In our tests on 74 crystals, 83 quadrupole couplings of various elements lay typically 10% from the measured ones, and within 25% four times in five, though small ones can be far off."}, "notes": ["The gradients are for atoms at rest. Vzz is the tensor's principal value of largest size. A coupling is the size of eQVzz/h, for the isotope's tabulated quadrupole moment Q (Stone, IAEA, INDC(NDS)-0833, 2021).", "Spin–orbit coupling is left out, which can move the gradients at and beside In. In our tests it moved some heavy elements' by next to nothing, and Bi's in Bi₂Se₃ by over half."], "caution": "Some of these results are doubtful; see the notes after them.", "structure": {"cell": {"a": 4.202, "b": 4.315, "c": 4.394}, "sites": [["Sc", "1a", 0, 0, 0], ["Mg", "1g", 0, 0.5, 0.5], ["In", "1d", 0.5, 0, 0.5], ["Ga", "1f", 0.5, 0.5, 0]], "relaxed_in": "r²SCAN", "starting_structure": "a calculated one from the Alexandria database"}, "values": {"sites": {"Sc": {"Vzz_1e21_V_per_m2": -0.54, "asymmetry": 0.37, "isotope": "45Sc", "quadrupole_coupling_size_MHz": 2.85, "highest_NQR_line_MHz": 0.602}, "Mg": {"Vzz_1e21_V_per_m2": 0.65, "asymmetry": 0.58, "isotope": "25Mg", "quadrupole_coupling_size_MHz": 3.1, "highest_NQR_line_MHz": 0.88}, "In": {"Vzz_1e21_V_per_m2": -11.4, "asymmetry": 0.87, "isotope": "115In", "quadrupole_coupling_size_MHz": 213, "highest_NQR_line_MHz": 33.3}, "Ga": {"Vzz_1e21_V_per_m2": 6.69, "asymmetry": 0.9, "Vzz_axis": "along c", "isotope": "69Ga", "quadrupole_coupling_size_MHz": 27.7, "highest_NQR_line_MHz": 15.6}}}, "ground_state": {"method": "r²SCAN", "program": "dft", "energy_above_hull_meV_per_atom": 23, "magnetic_order": "none"}, "notes_on_the_results": {"notes": ["By Löwdin's projections, Ga's p orbital along the axis of Vzz holds 0.77 electrons, and the two across it 0.96 each on average. These counts move charge from anions to cations, so they compare only between sites with like neighbours, and to about 0.03 electron. In our tests an imbalance of under 0.2 electron followed the gradient poorly.", "At Sc, Mg and In, a coarser mesh of k-points may change the gradient by up to a quarter, or by 0.04 × 10²¹ V/m² where it is small.", "Where the asymmetry is near 1, Vzz's sign and axis say little."]}, "run_times": {"this_property": ["r²SCAN single point with electric field gradients, 2 runs (4 atoms): 10 s (4,732 k-points) and 23 s (12,312 k-points) on 16 vCPUs (AMD EPYC).", "r²SCAN single point (4 atoms, 2,640 k-points): 27 s on 4 vCPUs (AMD EPYC).", "Together these used 11 vCPU-minutes."]}}